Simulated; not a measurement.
{"formula": "MnCoGe", "space_group": "Pnma", "property": "vacancy", "of": {"defect": "Co vacancy", "charge": 0}, "method": {"name": "r²SCAN supercell, relaxed in a fixed cell", "program": "dft", "known_error": "In 25 pure metals the vacancy's energy was 0.3 eV from the measured one on average and up to 1.1 eV off; no alloy or metallic compound was checked, and of magnetic compounds only two oxides, whose O vacancies were 0.3 and 0.9 eV too high."}, "notes": ["It is in a ferromagnetic supercell of 72 atoms that repeats every 9.8 Å.", "In the compound the chemical potential of Co is at most its element's, and wherever it is lower, the vacancy costs less by as much.", "The remaining notes are on the crystal's structure and ground state.", "A real form can lie above another if it is made at high pressure or temperature. DFT can also misrank two forms, as r²SCAN puts rutile above anatase, and hcp Co above bcc.", "r²SCAN puts the magnetic metals Cr, Fe and Co too low in energy beside many of their compounds, so one that has been made can seem unstable, most of all where that element is among its competing phases.", "r²SCAN can give a metal moments that are too large, or that the real one lacks, and can choose the wrong order.", "r²SCAN's large moments on Mn made several metals' volumes over 5% too large in our tests."], "values": {"formation_energy_with_its_atom_put_in_its_element_eV": 0.89, "the_same_with_no_atom_moved_eV": 1.14, "element_as": "ferromagnetic fcc Co (space group Fm-3m, lower in r²SCAN than its usual form)", "change_of_net_moment_muB": -0.4}, "structure": {"cell": {"a": 5.903, "b": 3.828, "c": 6.89}, "sites": [["Mn", "4c", 0.0147, 0.25, 0.194], ["Co", "4c", 0.161, 0.25, 0.558], ["Ge", "4c", 0.2707, 0.25, 0.882]], "relaxed_in": "r²SCAN", "starting_structure": "a calculated one from the Materials Project"}, "ground_state": {"method": "r²SCAN", "program": "dft", "energy_above_hull_meV_per_atom": 21, "magnetic_order": "ferromagnetic"}, "notes_on_the_results": {"notes": ["Relaxing moves the nearest atoms: 4 Ge by 0.07 to 0.17 Å inwards; 2 Mn by under 0.01 Å on average.", "A learned potential (PET-OMat) gave DFT its first guess, and found no other low minimum by pushing the atoms around this vacancy.", "The remaining notes are on the crystal's structure and ground state.", "The crystal lies 21 meV per atom above another structure of this formula, one built by analogy with a form of MnRhGe, in space group Ima2."]}, "run_times": {"this_property": ["The learned potential PET-OMat, relaxations of a supercell with a vacancy (71 atoms, 1 defect position): 21 s on 16 vCPUs (Intel Xeon).", "r²SCAN relaxation in a fixed cell, 2 runs (18 k-points, spin-polarised, 4 steps): 4.2 min (72 atoms) and 4.6 min (71 atoms) on 16 vCPUs (AMD EPYC).", "r²SCAN single point, 2 runs (12 atoms, spin-polarised): 72 s (108 k-points) and 2.5 min (960 k-points) on 4 vCPUs (Intel Xeon 6975P-C).", "r²SCAN single point (71 atoms, 18 k-points, spin-polarised): 3.0 min on 16 vCPUs (AMD EPYC).", "r²SCAN single point (71 atoms, 160 k-points, spin-polarised): 17 min on 32 vCPUs (Intel Xeon).", "Together these used 13 vCPU-hours.", "Its runs, timed or not, include those on the perfect crystal, but not any shared ones behind its element's energy."]}}